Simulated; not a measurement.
{"formula": "Ra2ScReO6", "space_group": "Fm-3m", "property": "electric field gradients and quadrupole couplings", "method": {"name": "r²SCAN", "program": "dft", "known_error": "In our tests on 74 crystals, none a known magnet or with a U, 83 quadrupole couplings lay typically 10% from the measured ones, but small ones can be far off, and in four salts with nearly degenerate d orbitals Fe's Mössbauer splittings were mostly 1.6 to 3 times too large."}, "notes": ["The gradients are for atoms at rest. Vzz is the tensor's principal value of largest size. A coupling is the size of eQVzz/h, for the isotope's tabulated quadrupole moment Q (Stone, IAEA, INDC(NDS)-0833, 2021).", "Spin–orbit coupling is left out, which can move the gradients at and beside Re. In our tests it moved some heavy elements' by next to nothing, and Bi's in Bi₂Se₃ by over half.", "We haven't compared a gradient at Ra with measurement, so the known error doesn't cover it.", "The gradients are those of the magnetic state, whose order, uneven filling of the orbitals or slight distortion can give a site a gradient or an asymmetry that the structure's symmetry forbids. Where it makes a site's atoms differ, the largest is given. An NQR line leaves out the hyperfine field of that order, which would split it.", "The remaining notes are on the crystal's structure and ground state.", "Nearly all the compounds of Ra from which the hull is built are copies of like elements' compounds, so a missing competing phase is likelier than usual.", "Without a U, r²SCAN can turn an insulating oxide or halide with moments into a metal.", "The magnetic orders were compared without spin–orbit coupling, which is strong on Re, and can change which is lowest.", "r²SCAN can give a metal moments that are too large, or that the real one lacks, and can choose the wrong order."], "caution": "Some of these results are doubtful; see the notes after them.", "structure": {"cell": {"a": 8.264}, "sites": [["Ra", "8c", 0.25, 0.25, 0.25], ["Sc", "4a", 0, 0, 0], ["Re", "4b", 0.5, 0.5, 0.5], ["O", "24e", 0.2598, 0, 0]], "relaxed_in": "r²SCAN", "starting_structure": "a guess, made by putting other elements into another crystal's structure, with its cell estimated from like compounds, by learned potentials and a fit to DFT's volumes"}, "values": {"sites": {"Ra": {"Vzz_1e21_V_per_m2": -0.61, "asymmetry": 0.0}, "Sc": {"Vzz_1e21_V_per_m2": -0.07, "asymmetry": 0.0, "isotope": "45Sc", "quadrupole_coupling_size_MHz": 0.348, "highest_NQR_line_MHz": 0.075}, "Re": {"Vzz_1e21_V_per_m2": null}, "O": {"Vzz_1e21_V_per_m2": 4.24, "asymmetry": 0.07, "Vzz_axis": "along ⟨100⟩ (along its bonds to Re and Sc)", "isotope": "17O", "quadrupole_coupling_size_MHz": 2.62, "highest_NQR_line_MHz": 0.786}}}, "ground_state": {"method": "r²SCAN", "program": "dft", "energy_above_hull_meV_per_atom": 0, "magnetic_order": "antiferromagnetic"}, "notes_on_the_results": {"notes": ["In 10²¹ V/m², Vzz comes out as −2.82 (asymmetry 0.00) at Re. That isn't given as a value, since this run lacks the harder PAW data that we use for that element.", "Among the atoms of O, Vzz lies along 3 different directions.", "By Löwdin's projections, O's p orbital along the axis of Vzz holds 1.59 electrons, and the two across it 1.68 each on average. These counts move charge from anions to cations, so they compare only between sites with like neighbours, and to about 0.03 electron. In our tests an imbalance of under 0.2 electron followed the gradient poorly.", "At Ra and Sc, a coarser mesh of k-points may change the gradient by up to a quarter, or by 0.04 × 10²¹ V/m² where it is small.", "The remaining notes are on the crystal's structure and ground state.", "The Re ions lie on a symmetry axis and, by a rough count from the net moment, may have their d level partly filled. Uniform strains that split it led to no clearly lower state, but no run started from a Jahn–Teller distortion that alternates from ion to ion. So r²SCAN could have missed a gap that needs such a distortion, or an order of the orbitals or charges."]}, "run_times": {"this_property": ["r²SCAN single point with electric field gradients, 2 runs (20 atoms, spin-polarised): 14 s (392 k-points) and 64 s (864 k-points) on 16 vCPUs.", "r²SCAN single point (20 atoms, 392 k-points, spin-polarised): 30 s on 16 vCPUs (Intel Xeon).", "Together these used 29 vCPU-minutes."]}}